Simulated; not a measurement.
{"material": "amorphous SiO₂/largely crystalline HfO₂ with an oxide layer of 50% Sc and 50% Sr", "family": "dipole layers between amorphous silica and largely crystalline hafnia", "design": {"dopant": "Sr", "codopant": "Sc", "share": 50}, "added_cations_1e14_per_cm2": {"Sc": 3.63, "Sr": 3.63}, "method": "Learned potentials made this structure. NEP89 quenched the two films, and PET-MAD relaxed them, and then, with every mass set to 25 u, melted the middle of the stack at 5000 K, held it at 3200 K for 4.5 ps, cooled it to 1400 K in 9 ps and then to 100 K, and relaxed it. r²SCAN at 500 eV (PAW, Γ point, dipole correction) then relaxed it for up to 12 steps, towards 0.12 eV/Å. Atoms tagged 0 stayed where the potentials put them, and those tagged 2 moved as one body. The undoped stacks' and crystalline oxides' values were calculated beforehand in the DFT code, with the same PAW files. A threshold shift is the vacuum step of a blank, which is the same stack with a layer of HfO₂, less this stack's.", "check_against_measurements": "This method missed its check: for six elements, differences between mean shifts were 0.32 V off, where 0.25 was allowed and predicting no change gives 0.44. That supports a large change's direction, and not its size. The other quantities are unchecked. Measured with Sc alone, in other stacks: −0.05 V for a whole film of its oxide, with fixed charge taken out (Adachi et al., ECS Transactions 11(4), 157, 2007). Measured with Sr alone, in other stacks: the most negative of five caps of unknown dose (Kirsch et al., Applied Physics Letters, 2008), whose shifts were 0.25 to 0.6 V in size (Sivasubramani et al., VLSI Symposium 2007).", "limits": "There is no silicon channel, gate metal or fixed charge, and the layer was put at the interface by hand. The potentials have no explicit long-range electrostatics. PET-MAD's energies favour large dipoles more than r²SCAN's do, so it probably exaggerates differences between layers. The slab's free faces can set its gap. The melt's height is fixed by an assumed volume for each oxide, which the added thickness mostly repeats.", "note": "This is one small glass. Its step scatters from glass to glass by 0.6 to 1.2 V, depending on the layer, so only the mean of many is a prediction. A state's shares are as the DFT code divides it among the atoms, and another division would give other shares.", "zero_of_the_shifts": "The blank only adds HfO₂ to HfO₂, which should shift nothing, yet its vacuum step lies 0.26 ± 0.05 V from that of the stack with no layer, for an unknown cause. So the zero of these shifts is unsure by about that much, and those from the blank were mostly more negative than the measured ones.", "threshold_shift_of_all_cells_V": {"mean": -0.715, "standard_error": 0.079, "cells": 128, "mean_from_the_stack_with_no_layer": -0.45}, "r2SCAN": {"vacuum_step_hafnia_less_silica_eV": 0.163, "slab_gap_eV": 3.693, "highest_filled_state_shares": {"O": 0.95, "Si": 0.0, "Hf": 0.04, "Sr": 0.0, "Sc": 0.0}, "lowest_empty_state_shares": {"O": 0.65, "Si": 0.2, "Hf": 0.05, "Sr": 0.07, "Sc": 0.03}, "threshold_shift_V": -1.954, "largest_force_left_eV_per_angstrom": 0.099, "dopants": {"Sc": {"effective_coordination_number": 5.11, "oxygen_bond_angstrom": 2.103, "share_of_its_oxygens_on_Si": 0.35, "share_of_its_oxygens_on_Hf": 0.8}, "Sr": {"effective_coordination_number": 4.93, "oxygen_bond_angstrom": 2.523, "share_of_its_oxygens_on_Si": 0.69, "share_of_its_oxygens_on_Hf": 0.38}}, "Si_O_Si_bridges": 42, "oxygens_on_one_Si": 12, "O_O_bonds": 0}, "structure_from_the_learned_potentials": {"cell_angstrom": [10.5, 10.5, 29.0], "elements": "O O Si O Si O Si O O O O Si O Si O O Si O O O O O O Si O O O O Si O O O Si Si Si O O Si O O Si O Si O O Si Si O O Si O Si Si O Si Si O O O O O O O O O O O Si O O Si Si Hf O O Hf O Hf Hf O O O O O O Hf O Hf O O O O O Hf Hf O Hf Hf O O Hf Hf O O Hf Hf Hf O O Hf O Hf O O O O O O Hf Hf O O O Hf O Hf O O O O O O O O O O O O Hf O O O Hf Hf O O Sr O O Sc Sr Sc O O Sc Sr Sr Sc O O O O", "tags": "111000110001001010101111110011110111101001001100010100001011100110110101222222112212222211212222122111211211212111222212121211211121111121121121111111111111111111", "positions_angstrom": [[7.054, 3.656, 10.774], [1.46, 5.944, 12.104], [0.568, 6.053, 10.781], [10.055, 2.446, 9.032], [4.059, 4.326, 6.082], [10.076, 6.903, 7.873], [3.316, 9.464, 14.864], [5.261, 3.92, 12.679], [9.13, 8.247, 5.995], [6.52, 6.773, 7.836], [8.006, 0.011, 5.927], [5.511, 9.46, 11.03], [5.602, 4.932, 6.016], [1.937, 6.441, 5.774], [1.232, 7.293, 9.859], [5.473, 0.71, 6.664], [5.616, 7.823, 13.636], [7.048, 4.171, 8.068], [6.997, 6.124, 11.787], [9.766, 10.467, 7.78], [9.41, 0.536, 10.39], [6.175, 8.616, 12.31], [3.923, 9.776, 11.226], [2.964, 0.253, 12.132], [4.988, 2.794, 9.099], [9.526, 6.099, 11.22], [3.003, 5.303, 5.236], [2.064, 6.485, 7.399], [6.714, 4.514, 12.133], [7.652, 4.445, 13.495], [2.253, 2.99, 9.562], [4.954, 9.159, 14.42], [3.913, 1.186, 6.508], [8.265, 7.091, 11.369], [6.086, 4.003, 9.434], [5.465, 8.297, 9.855], [2.552, 9.902, 13.441], [9.46, 9.825, 6.29], [5.225, 5.25, 9.869], [7.665, 1.368, 8.121], [1.809, 9.397, 6.031], [8.015, 7.729, 9.886], [6.841, 5.403, 7.013], [6.835, 9.361, 8.04], [8.812, 8.291, 12.301], [0.683, 3.224, 9.88], [6.793, 7.977, 8.895], [0.389, 10.054, 5.506], [3.007, 0.001, 5.798], [4.476, 2.704, 13.501], [3.948, 2.685, 5.789], [3.483, 2.929, 8.512], [1.074, 7.456, 8.234], [0.328, 6.162, 5.469], [9.141, 1.09, 8.796], [9.542, 6.713, 6.347], [9.736, 0.756, 12.921], [3.537, 4.511, 7.562], [3.83, 1.582, 12.468], [5.427, 2.047, 14.655], [0.566, 4.805, 9.756], [3.166, 1.264, 7.954], [1.465, 8.93, 7.594], [0.328, 2.7, 11.415], [6.57, 0.128, 10.956], [2.218, 7.992, 5.269], [9.418, 6.096, 14.522], [7.878, 5.686, 14.636], [8.254, 5.712, 6.233], [1.513, 0.437, 11.381], [6.946, 0.243, 7.17], [0.008, 1.068, 11.551], [9.784, 8.798, 23.327], [2.78, 2.301, 21.758], [8.029, 4.705, 23.754], [8.033, 0.89, 22.239], [9.778, 2.303, 21.755], [4.531, 0.89, 22.242], [4.384, 4.998, 18.553], [7.935, 1.127, 19.984], [2.78, 7.548, 21.742], [1.032, 9.942, 23.759], [8.269, 7.406, 17.937], [8.035, 9.947, 23.76], [9.782, 5.021, 21.939], [6.283, 8.799, 23.331], [6.281, 10.275, 21.95], [1.034, 6.136, 22.222], [5.097, 9.21, 16.837], [2.555, 8.124, 15.251], [4.529, 9.946, 23.764], [4.376, 0.966, 19.969], [9.787, 7.549, 21.739], [2.782, 3.554, 23.34], [6.281, 3.557, 23.335], [8.03, 2.261, 23.711], [2.775, 2.413, 19.685], [9.78, 3.555, 23.337], [9.783, 10.275, 21.943], [7.766, 1.738, 15.938], [2.433, 2.542, 16.009], [1.183, 5.536, 17.838], [4.533, 2.259, 23.715], [5.897, 6.285, 17.834], [7.829, 5.361, 18.145], [1.032, 0.89, 22.237], [9.802, 0.634, 19.417], [1.139, 6.529, 19.999], [1.032, 7.5, 23.698], [9.759, 7.167, 19.606], [1.032, 4.699, 23.755], [6.247, 8.252, 18.091], [1.592, 4.522, 16.143], [2.338, 9.326, 18.718], [6.282, 5.022, 21.934], [8.035, 7.506, 23.693], [6.277, 2.301, 21.755], [2.784, 5.019, 21.941], [3.042, 7.748, 19.619], [8.033, 6.139, 22.22], [0.295, 7.41, 17.639], [4.533, 4.703, 23.756], [8.088, 6.11, 20.082], [2.782, 8.797, 23.33], [1.065, 1.25, 20.105], [6.316, 0.154, 15.774], [1.028, 2.256, 23.712], [4.372, 6.21, 20.144], [9.648, 9.177, 19.361], [4.62, 3.42, 19.765], [6.284, 7.552, 21.741], [2.69, 1.698, 17.82], [6.829, 3.636, 18.394], [0.675, 2.094, 15.231], [10.004, 9.46, 15.343], [5.704, 1.323, 17.57], [4.536, 7.506, 23.693], [3.171, 3.367, 14.229], [6.107, 2.014, 19.481], [2.782, 10.274, 21.946], [7.548, 9.586, 17.039], [2.321, 4.198, 18.901], [4.532, 6.138, 22.22], [9.539, 8.964, 17.168], [9.795, 5.082, 18.37], [4.841, 8.783, 19.35], [3.633, 5.906, 15.348], [3.05, 6.5, 17.894], [7.519, 4.908, 16.05], [9.49, 0.9, 15.256], [0.44, 7.99, 13.787], [6.311, 3.086, 16.374], [4.44, 6.835, 13.25], [4.416, 3.954, 16.723], [7.973, 10.128, 12.374], [0.346, 4.142, 13.784], [3.759, 6.578, 10.954], [3.81, 10.369, 18.025], [3.334, 0.33, 15.761], [7.518, 10.305, 14.236], [6.776, 6.968, 14.471], [9.902, 0.52, 17.48]]}, "structure_after_r2SCAN": {"cell_angstrom": [10.5, 10.5, 29.0], "elements": "O O Si O Si O Si O O O O Si O Si O O Si O O O O O O Si O O O O Si O O O Si Si Si O O Si O O Si O Si O O Si Si O O Si O Si Si O Si Si O O O O O O O O O O O Si O O Si Si Hf O O Hf O Hf Hf O O O O O O Hf O Hf O O O O O Hf Hf O Hf Hf O O Hf Hf O O Hf Hf Hf O O Hf O Hf O O O O O O Hf Hf O O O Hf O Hf O O O O O O O O O O O O Hf O O O Hf Hf O O Sr O O Sc Sr Sc O O Sc Sr Sr Sc O O O O", "tags": "111000110001001010101111110011110111101001001100010100001011100110110101222222112212222211212222122111211211212111222212121211211121111121121121111111111111111111", "positions_angstrom": [[7.007, 3.642, 10.757], [1.434, 5.95, 12.094], [0.531, 6.073, 10.79], [10.055, 2.446, 9.032], [4.059, 4.326, 6.082], [10.076, 6.903, 7.873], [3.151, 9.554, 14.715], [5.052, 4.002, 12.509], [9.13, 8.247, 5.995], [6.52, 6.773, 7.836], [8.006, 0.011, 5.927], [5.43, 9.484, 10.925], [5.602, 4.932, 6.016], [1.937, 6.441, 5.774], [1.206, 7.302, 9.854], [5.473, 0.71, 6.664], [5.464, 7.901, 13.543], [7.048, 4.171, 8.068], [6.923, 6.166, 11.692], [9.766, 10.467, 7.78], [9.334, 0.541, 10.363], [6.06, 8.659, 12.222], [3.839, 9.8, 11.068], [2.865, 0.277, 11.956], [4.977, 2.781, 9.065], [9.498, 6.147, 11.259], [3.003, 5.303, 5.236], [2.064, 6.485, 7.399], [6.544, 4.569, 12.036], [7.425, 4.492, 13.421], [2.233, 3.031, 9.537], [4.786, 9.256, 14.262], [3.913, 1.186, 6.508], [8.212, 7.123, 11.358], [6.074, 3.98, 9.412], [5.432, 8.274, 9.796], [2.43, 9.944, 13.262], [9.46, 9.825, 6.29], [5.218, 5.231, 9.848], [7.665, 1.368, 8.121], [1.809, 9.397, 6.031], [8.031, 7.747, 9.858], [6.841, 5.403, 7.013], [6.835, 9.361, 8.04], [8.687, 8.338, 12.293], [0.663, 3.241, 9.886], [6.793, 7.977, 8.895], [0.389, 10.054, 5.506], [3.007, 0.001, 5.798], [4.242, 2.779, 13.316], [3.948, 2.685, 5.789], [3.47, 2.931, 8.504], [1.074, 7.456, 8.234], [0.328, 6.162, 5.469], [9.141, 1.09, 8.796], [9.542, 6.713, 6.347], [9.657, 0.757, 12.863], [3.537, 4.511, 7.562], [3.702, 1.632, 12.25], [5.181, 2.146, 14.481], [0.51, 4.822, 9.765], [3.166, 1.264, 7.954], [1.465, 8.93, 7.594], [0.281, 2.71, 11.405], [6.493, 0.145, 10.832], [2.218, 7.992, 5.269], [9.194, 6.125, 14.455], [7.65, 5.732, 14.546], [8.254, 5.712, 6.233], [1.414, 0.446, 11.205], [6.946, 0.243, 7.17], [-0.062, 1.077, 11.51], [9.358, 8.814, 23.129], [2.355, 2.317, 21.56], [7.604, 4.721, 23.556], [7.607, 0.907, 22.041], [9.353, 2.319, 21.558], [4.106, 0.907, 22.044], [3.98, 5.016, 18.38], [7.496, 1.148, 19.799], [2.355, 7.565, 21.544], [0.607, 9.959, 23.561], [7.874, 7.436, 17.75], [7.61, 9.963, 23.562], [9.357, 5.038, 21.741], [5.857, 8.816, 23.133], [5.855, 10.292, 21.752], [0.608, 6.153, 22.024], [4.723, 9.263, 16.65], [2.37, 8.232, 15.116], [4.103, 9.963, 23.567], [3.972, 0.99, 19.77], [9.362, 7.565, 21.541], [2.357, 3.57, 23.142], [5.856, 3.574, 23.137], [7.604, 2.277, 23.513], [2.344, 2.434, 19.493], [9.355, 3.572, 23.14], [9.358, 10.292, 21.745], [7.464, 1.84, 15.843], [2.23, 2.622, 15.864], [0.788, 5.572, 17.607], [4.108, 2.275, 23.517], [5.475, 6.323, 17.607], [7.428, 5.411, 17.992], [0.607, 0.906, 22.04], [9.376, 0.654, 19.29], [0.741, 6.553, 19.795], [0.606, 7.517, 23.5], [9.362, 7.182, 19.418], [0.607, 4.715, 23.557], [5.851, 8.278, 17.891], [1.299, 4.642, 15.9], [1.949, 9.354, 18.535], [5.857, 5.039, 21.736], [7.609, 7.523, 23.495], [5.852, 2.318, 21.557], [2.358, 5.036, 21.743], [2.624, 7.765, 19.428], [7.607, 6.156, 22.022], [-0.09, 7.447, 17.431], [4.108, 4.72, 23.558], [7.671, 6.151, 19.896], [2.356, 8.814, 23.132], [0.652, 1.27, 19.91], [6.013, 0.243, 15.629], [0.602, 2.272, 23.514], [3.962, 6.23, 19.941], [9.246, 9.197, 19.184], [4.166, 3.443, 19.594], [5.858, 7.568, 21.543], [2.342, 1.691, 17.64], [6.358, 3.731, 18.26], [0.42, 2.184, 15.151], [9.702, 9.538, 15.228], [5.361, 1.388, 17.386], [4.11, 7.522, 23.495], [2.898, 3.395, 13.996], [5.689, 2.074, 19.322], [2.356, 10.29, 21.748], [7.179, 9.622, 16.857], [1.89, 4.196, 18.655], [4.107, 6.154, 22.022], [9.16, 9.011, 17.021], [9.395, 5.14, 18.182], [4.444, 8.795, 19.146], [3.348, 5.988, 15.197], [2.644, 6.524, 17.711], [7.198, 4.959, 15.921], [9.234, 1.0, 15.22], [0.236, 8.044, 13.8], [5.992, 3.134, 16.221], [4.301, 6.901, 13.159], [4.004, 3.936, 16.53], [7.857, 10.195, 12.318], [0.152, 4.197, 13.698], [3.706, 6.564, 10.897], [3.449, 10.39, 17.879], [3.149, 0.46, 15.543], [7.298, 10.474, 14.113], [6.614, 7.06, 14.382], [9.51, 0.576, 17.351]]}, "run_times": ["melt and quench of 2 cells with the learned potential PET-MAD, 64 runs (162 atoms): 1,805 to 4,701 s each on 4 vCPUs (AMD EPYC, Intel Xeon).", "r²SCAN relaxation, 128 runs (162 atoms): 118 to 1,779 s each on 16 vCPUs (AMD EPYC, Intel Xeon).", "HSE06 single point, 4 runs (162 atoms): 430 to 992 s each on 16 vCPUs (AMD EPYC, Intel Xeon)."]}